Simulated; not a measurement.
{"formula": "Si3As4", "space_group": "P-43m", "property": "effective masses", "method": {"name": "r²SCAN without spin–orbit coupling or phonons, as the bare bands' conductivity masses, averaged over each edge's carriers at 300 K", "program": "The DFT code and BoltzTraP2 26.3.1", "known_error": "In our tests against HSE06 with spin–orbit coupling, r²SCAN's mean masses were 8% off for the electrons of 12 semiconductors and 13% off for the holes of nine, which were mostly too light."}, "notes": ["The distance to the next band is the least at one k-point, among the states within 0.1 eV of the edge.", "Coordinates of k are in the reciprocal axes of the conventional cell."], "structure": {"cell": {"a": 5.328}, "sites": [["Si", "3c", 0, 0.5, 0.5], ["As", "4e", 0.224, 0.224, 0.224]], "relaxed_in": "r²SCAN", "starting_structure": "a calculated one from the Materials Project"}, "values": {"electron_mass_mₑ": 0.38, "electron_density_of_states_mass_mₑ": 0.66, "effective_density_of_conduction_states_at_300_K_per_cm3": 1.3e+19, "conduction_bottom_at": "Γ", "distance_to_the_next_conduction_band_eV": 0.0, "hole_mass_mₑ": 0.37, "hole_density_of_states_mass_mₑ": 2.6, "effective_density_of_valence_states_at_300_K_per_cm3": 1.1e+20, "valence_top_at": "near k = (0.18, 0.18, 0)", "distance_to_the_next_valence_band_eV": 0.0}, "ground_state": {"method": "r²SCAN", "program": "dft", "energy_above_hull_meV_per_atom": 68, "magnetic_order": "none"}, "notes_on_the_results": {"notes": ["Two bands meet at the conduction bottom, to within 5 meV.", "The remaining notes are on the crystal's structure and ground state.", "At its size, the gap in r²SCAN is typically 20 to 40% too narrow, by our tests, and can be under half the real one."]}, "run_times": {"this_property": ["r²SCAN single point with band energies, 3 runs (7 atoms, 128 k-points): from 5 s (bands at 1 k-point) to 18 s (bands at 135 k-points) on 4 vCPUs (AMD EPYC), summing to 31 s.", "r²SCAN single point with band energies, 4 runs (7 atoms, 128 k-points): from 7 s (bands at 243 k-points) to 13 s (bands at 320 k-points) on 16 vCPUs (AMD EPYC), summing to 34 s.", "BoltzTraP2, band interpolation and Boltzmann transport (7 atoms, 5 bands, 626 irreducible k-points): 24 s on 4 vCPUs (AMD EPYC).", "Together these used 13 vCPU-minutes."]}}